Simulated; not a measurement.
{"formula": "FeCo3", "space_group": "P4/nmm", "property": "relaxed structure and formation energy", "method": {"name": "r²SCAN", "program": "dft", "known_error": "On magnetic metals in our tests, it missed measured formation enthalpies by 0.08 eV per atom and volumes by 2% on average. Its competing phases and elements may have used any of our builds. Put on one zero, their energies agreed within 0.13 meV per atom in nine of ten, but about one magnetic run in fifty ended in another state."}, "notes": ["A learned potential took the relaxation's first steps, and DFT finished it. No distortion of lower symmetry was looked for, except any that an order of spins or orbitals brings, so the crystal may be unstable against one.", "The hull is built from a list of measured and predicted phases of these elements, in the same method. Most of those were relaxed by a learned potential and then loosely by DFT, which in a few left the potential's cell as it was.", "In our tests the cohesive energies of 22 transition metals missed by 0.4 eV per atom on average, and a compound carries its elements' errors in proportion.", "The states at the Fermi level are averaged over about 0.1 eV.", "A label such as Co1 counts that element's sites, in the structure's order.", "The formation energy is relative to ferromagnetic bcc Fe and ferromagnetic fcc Co (lower in r²SCAN than its usual form).", "r²SCAN puts the magnetic metals Cr, Fe and Co too low in energy beside many of their compounds, so one that has been made can seem unstable, most of all where that element is among its competing phases. In our tests, the formation energies of CoSb, Co₂P, Zr₂Co, HfCo₂, FeGe, FeSi and Cr₃Si lay about 0.1 to 0.2 eV per atom above measured ones, but those of Pt's alloys with Cr or Fe (CrPt₃, FePt, FePt₃ and Fe₃Pt) lay about as far below.", "r²SCAN can give a metal moments that are too large, or that the real one lacks, and can choose the wrong order."], "structure": {"origin_choice": 2, "cell": {"a": 2.813, "c": 11.301}, "sites": [["Fe", "2c", 0.25, 0.25, 0.1879], ["Co", "2c", 0.25, 0.25, 0.4399], ["Co", "2c", 0.25, 0.25, 0.6863], ["Co", "2c", 0.25, 0.25, 0.9364]], "relaxed_in": "r²SCAN", "before_relaxation": {"source": "a calculated one from the Alexandria database", "space_group": "P4/nmm", "origin_choice": 2, "cell": {"a": 2.817, "c": 11.395}, "sites": [["Fe", "2c", 0.25, 0.25, 0.1881], ["Co", "2c", 0.25, 0.25, 0.4392], ["Co", "2c", 0.25, 0.25, 0.6883], ["Co", "2c", 0.25, 0.25, 0.9351]]}}, "values": {"formation_energy_eV_per_atom": -0.105, "energy_above_hull_meV_per_atom": 6, "cohesive_energy_eV_per_atom": 4.82, "band_gap_eV": 0.0, "states_at_fermi_level_per_eV_per_atom": 0.7, "unenhanced_sommerfeld_coefficient_mJ_per_K2_per_mol_of_atoms": 1.64, "density_g_per_cm3": 8.64, "volume_Å3_per_atom": 11.18, "magnetic_order": "ferromagnetic", "kind_of_order_is_decided_in_this_method": true, "net_moment_μB_per_formula_unit": 8.53, "dimensions_of_bonding": 3, "is_polar": false, "nearest_neighbours_Å": {"Co–Co": 2.41, "Fe–Co": 2.44}, "neighbours": {"Fe": "10 Co (8 at 2.44, 1 at 2.84 and 1 at 2.85 Å) and 4 Fe at 2.81 Å", "Co1": "13 Co (8 at 2.41 to 2.45 and 5 at 2.78 to 2.81 Å) and 1 Fe at 2.85 Å", "Co2": "4 Fe at 2.44 Å and 10 Co (4 at 2.45 and 6 at 2.78 to 2.83 Å)", "Co3": "5 Fe (4 at 2.44 and 1 at 2.84 Å) and 9 Co (4 at 2.45, 4 at 2.81 and 1 at 2.83 Å)"}, "lowest_mixture_of_other_formulas": [{"formula": "Fe3Co4", "space_group": "I4/mmm", "share_of_atoms": 0.583, "formation_energy_eV_per_atom": -0.189, "structure_is_from": "Alexandria"}, {"formula": "Co", "share_of_atoms": 0.417}], "energy_above_that_mixture_meV_per_atom": 6}, "notes_on_the_results": {"notes": ["Another structure of this formula, one from the Materials Project in space group Pm-3m, lies 91 meV per atom above the crystal."]}, "run_times": {"relaxation_and_ground_state": ["The learned potential PET-OMat, first guess at the structure, which DFT may not use (8 atoms): 9 s on 4 vCPUs (AMD EPYC).", "r²SCAN single point, 25 runs: from 8 s (8 atoms, 484 k-points, light settings) to 39 s (16 atoms, 242 k-points, spin-polarised, light settings) on 4 vCPUs (AMD EPYC), summing to 8.5 min.", "r²SCAN single point, 19 runs (16 atoms, spin-polarised): from 9 s to 23 s (both of those: 256 k-points, light settings) on 16 vCPUs (AMD EPYC), summing to 4.7 min.", "r²SCAN relaxation, 5 runs (spin-polarised): from 13 s (8 atoms, 486 k-points, 6 steps) to 23 s (16 atoms, 200 k-points, 6 steps) on 16 vCPUs (AMD EPYC), summing to 93 s.", "r²SCAN single point (8 atoms, 484 k-points, spin-polarised, light settings): 1.9 min on 4 vCPUs (AMD EPYC).", "r²SCAN single point, 2 runs (8 atoms, 484 k-points, spin-polarised, light settings): 96 s to 2.2 min each on 16 vCPUs (AMD EPYC).", "r²SCAN single point with band energies (8 atoms, 972 k-points, bands at 241 k-points, spin-polarised): 18 s on 16 vCPUs (AMD EPYC).", "Together these used 3.5 vCPU-hours."]}}